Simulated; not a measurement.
{"formula": "Ba2PtSe", "space_group": "P4/mmm", "property": "band gap under pressure", "method": {"name": "r²SCAN+rVV10, from cells of slightly less and more volume with the shape and atoms relaxed, at 0 K", "program": "dft", "known_error": "In our tests of r²SCAN on nine mostly stiff crystals without moments, the gap's dE/d ln V was on average 1.0 eV from the measured one and its dE/dP 7 meV per GPa, though a soft crystal's error per GPa can be many times that."}, "notes": ["The slopes leave out spin–orbit coupling, which can change them.", "The remaining notes are on the crystal's structure and ground state.", "The gap in r²SCAN+rVV10 is typically 20 to 30% too narrow, by our tests.", "With spin–orbit coupling a gap in r²SCAN+rVV10 is usually too narrow, so it needn't be nearer the real one than the gap without."], "values": {"gap_slope_with_pressure_meV_per_GPa": -66.7, "gap_slope_with_log_volume_eV": 2.74, "least_direct_gap_slope_with_log_volume_eV": 2.74, "hydrostatic_bulk_modulus_GPa": 41.1}, "structure": {"cell": {"a": 4.587, "c": 6.481}, "sites": [["Ba", "1a", 0, 0, 0], ["Ba", "1d", 0.5, 0.5, 0.5], ["Pt", "1b", 0, 0, 0.5], ["Se", "1c", 0.5, 0.5, 0]], "relaxed_in": "r²SCAN+rVV10", "starting_structure": "a calculated one from the Alexandria database"}, "ground_state": {"method": "r²SCAN+rVV10", "program": "dft", "energy_above_hull_meV_per_atom": 100, "band_gap_eV": 1.53, "band_gap_with_spin_orbit_eV": 1.33, "magnetic_order": "none"}, "notes_on_the_results": {"notes": ["With 2% less and more volume (steps of 0.02 in ln V), and the shape and atoms relaxed, the pressure changes by +0.86 and −0.79 GPa, which is a bulk modulus of 41.1 GPa. Each 1% of volume changes a by 0.33% and c by 0.34%.", "The r²SCAN+rVV10 gap changes by −58 meV when squeezed and by +51 meV when stretched, so dE/d ln V is 2.74 eV and dE/dP is −66.7 meV per GPa.", "The gap stays direct, so the least direct gap has nearly the same slope."]}, "run_times": {"this_property": ["r²SCAN+rVV10 relaxation in a fixed cell, 5 runs (4 atoms, 256 k-points, 1 step): 7 to 12 s each on 4 vCPUs (Intel Xeon), summing to 41 s.", "r²SCAN+rVV10 single point with band energies, 3 runs (4 atoms, 64 k-points, bands at 42 k-points): 6 to 12 s each on 4 vCPUs (Intel Xeon), summing to 29 s.", "Together these used 4.7 vCPU-minutes."]}}